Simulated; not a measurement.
{"formula": "Be2GeSiAs4", "space_group": "I-4", "property": "band gap", "method": {"name": "HSE06, without phonons or spin–orbit coupling, but for the values that name the coupling", "program": "dft", "known_error": "In our tests on 150 semiconductors to which it gave 1 to 4 eV, HSE06 missed the measured gap by 0.3 eV on average, and was up to about 1 eV too narrow in ionic ones."}, "notes": ["In our tests on 16 gaps under 4 eV, HSE06 with the coupling was 0.2 eV narrower than measured on average, and it can be 1 eV narrower in an ionic crystal.", "Coordinates of k are in the reciprocal axes of the conventional cell."], "structure": {"cell": {"a": 5.367, "c": 10.745}, "sites": [["Be", "2a", 0, 0, 0], ["Be", "2c", 0, 0.5, 0.25], ["Ge", "2b", 0, 0, 0.5], ["Si", "2d", 0, 0.5, 0.75], ["As", "8g", 0.2274, 0.2441, 0.1273]], "relaxed_in": "r²SCAN", "starting_structure": "a calculated one from the Open Quantum Materials Database"}, "values": {"band_gap_eV": 1.26, "gap_type": "indirect", "valence_top_at": "Γ", "conduction_bottom_at": "zone-boundary point k = (0, 0, 1)", "least_direct_gap_eV": 1.72, "least_direct_gap_at": "Γ", "band_gap_with_spin_orbit_eV": 1.16}, "ground_state": {"method": "r²SCAN", "program": "dft", "energy_above_hull_meV_per_atom": 0, "band_gap_eV": 0.87, "magnetic_order": "none"}, "notes_on_the_results": {"notes": ["The gap with spin–orbit coupling is HSE06's, less the 0.10 eV that the coupling takes from the gap in r²SCAN on this structure."]}, "run_times": {"this_property": ["HSE06 single point with band energies (8 atoms, 5×5×5 k-mesh, bands at 2 k-points): 58 s on 16 vCPUs (AMD EPYC).", "r²SCAN+SOC single point with band energies (8 atoms, 5×5×5 k-mesh, with a search for the band edges): 28 s on 16 vCPUs (AMD EPYC).", "Together these used 23 vCPU-minutes.", "Of these, the runs added for a study of the band edges with spin–orbit coupling used 7.5 vCPU-minutes."]}}